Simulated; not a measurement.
{"formula": "MoFeP", "space_group": "Pnma", "property": "altermagnetism and spin splitting", "method": {"name": "r²SCAN", "program": "The DFT code and BoltzTraP2 26.3.1", "known_error": "Its classing of a given order agreed with a second analysis for all 137 antiferromagnets in our tests, and r²SCAN overstated the largest splitting by 40% in the one metal that we set against photoemission (Yang et al., arXiv:2405.12575)."}, "notes": ["A mean splitting is over a k-mesh with points where symmetry allows no splitting, which in our tests made it typically 5% too low, and can hide most of a small one.", "The search can miss an order that alternates from cell to cell, which would be no altermagnet. In our tests on 166 altermagnets that such a search had put below all other sorts of order, a missed one cut that lead by over 25% in a quarter of them, and lay below the altermagnet in two.", "The remaining notes are on the crystal's structure and ground state.", "r²SCAN puts the magnetic metals Cr, Fe and Co too low in energy beside many of their compounds, so one that has been made can seem unstable, most of all where that element is among its competing phases.", "r²SCAN can give a metal moments that are too large, or that the real one lacks, and can choose the wrong order."], "caution": "The crystal's structure or ground state is in some doubt; see the notes after the results.", "structure": {"cell": {"a": 5.893, "b": 3.638, "c": 6.682}, "sites": [["Mo", "4c", 0.027, 0.25, 0.1727], ["Fe", "4c", 0.14, 0.25, 0.5629], ["P", "4c", 0.2719, 0.25, 0.88]], "relaxed_in": "r²SCAN", "starting_structure": "a calculated one from the Materials Project"}, "values": {"is_altermagnet": true, "largest_spin_moment_within_a_sphere_μB": 0.44, "wave_type": "d", "mean_splitting_in_the_top_1_eV_of_filled_states_eV": 0.036, "mean_splitting_in_the_bottom_1_eV_of_empty_states_eV": 0.038, "largest_splitting_in_those_filled_states_eV": 0.267, "largest_spin_polarisation_of_a_current_percent": 18, "is_clearly_below_other_sorts_of_order": false, "best_other_order_less_best_altermagnet_meV_per_magnetic_atom": 3.4}, "ground_state": {"method": "r²SCAN", "program": "dft", "energy_above_hull_meV_per_atom": 16, "magnetic_order": "antiferromagnetic", "kind_of_order_is_decided_in_this_method": false}, "notes_on_the_results": {"notes": ["In the calculated order, spins are parallel out to 2.96 Å, and opposed in all of the Mo–Mo pairs at 3.12 Å and in none at 3.64 Å. The real crystal's pattern can be another.", "It is an altermagnet, of d-wave type. No translation or inversion takes one spin's atoms to the other's, but a twofold screw rotation does. So the two spins' bands are split, with a sign that changes across two surfaces through Γ. Of the orders that were searched, the best that isn't an altermagnet lies within 4 meV per Mo of it, which is too close to rank.", "The splittings leave out spin–orbit coupling, and are between each band and the same band of the other spin at its k-point. The largest splitting found in the top 1 eV of the filled states is 0.27 eV, between −0.23 and +0.04 eV from the Fermi level, at a point near k = (0.11, 0, 0.38). Bands are paired in order of energy, which understates a splitting where they cross. By BoltzTraP2, at 300 K and with one relaxation time for both spins, a current is polarised by up to 18%, one way along [1 0 1] and the other way along [1 0 −1]. Here k is in the reciprocal axes of the conventional cell.", "The remaining notes are on the crystal's structure and ground state.", "Learned potentials relaxed some other structures of this formula and put them higher, and DFT didn't calculate them, so one may still be lower.", "The magnetic order is undecided, since the lowest states are too close to rank with confidence."]}, "run_times": {"this_property": ["BoltzTraP2, band interpolation and Boltzmann transport for one spin (12 atoms, 7 bands, 402 irreducible k-points): 4 s on 16 vCPUs (Intel Xeon)."]}}